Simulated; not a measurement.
{"formula": "Ag3TaSe4", "space_group": "P-43m", "property": "phonon spectrum", "method": {"name": "harmonic phonons by finite displacements in r²SCAN+rVV10", "program": "The DFT code for the forces and phonopy 4.13 for the interpolation, with our own scripts for the force constants and sums", "known_error": "In our tests of r²SCAN on insulators without moments, the highest optical frequency at Γ, without any longitudinal shift, was typically 1.3% from the measured one (91 crystals) and the entropy at 298 K 1.2% (62), with nine in ten within about 6 and 4%, but one soft polar mode was 30% too low."}, "notes": ["The force constants are from frozen waves at 5 distinct wavevectors, on a superlattice that is at least 17 Å across.", "The LO–TO splitting is from Born charges and ε∞ found by perturbation theory with r²SCAN.", "The optical frequencies at Γ are without the shift of the longitudinal modes.", "The sums over the modes are given whether or not the crystal survives to each temperature, and leave out anharmonicity and thermal expansion.", "An instability between the calculated wavevectors could be missed, as could a weak one to a uniform strain.", "The Debye temperature is that of a Debye spectrum with the same mean frequency, and can lie far from the usual one, which rests on the sound waves.", "The dispersion's lines are in the reciprocal axes of the conventional cell, and run from Γ up to the wave that doubles the primitive cell. A point with * is interpolated, which is least sure for the lowest branches, and can make a real mode imaginary. At ζ = 0 the longitudinal modes have their shift for that direction.", "The values leave out spin–orbit coupling.", "The remaining notes are on the crystal's structure and ground state.", "r²SCAN+rVV10 puts Cu's and Ag's filled d levels too high, so such a compound's gap is typically 0.6 to 1.1 eV too narrow, and can close."], "structure": {"cell": {"a": 6.152}, "sites": [["Ag", "3c", 0, 0.5, 0.5], ["Ta", "1b", 0.5, 0.5, 0.5], ["Se", "4e", 0.2679, 0.2679, 0.2679]], "relaxed_in": "r²SCAN+rVV10", "starting_structure": "a calculated one, made by putting other elements into a structure from the Materials Project or the Crystallography Open Database and relaxing it with the learned potential PET-OMat"}, "values": {"has_imaginary_modes": false, "highest_frequency_cm-1": 255, "optical_frequencies_at_gamma_cm-1": [33, 33, 33, 99, 99, 99, 102, 102, 102, 164, 164, 164, 173, 173, 182, 182, 182, 231, 250, 250, 250], "highest_longitudinal_frequency_at_gamma_cm-1": 255, "frequencies_at_zone_boundary_cm-1": {"M": [13, 29, 36, 36, 55, 55, 78, 100, 103, 104, 104, 105, 158, 164, 164, 174, 174, 175, 186, 186, 235, 251, 252, 252], "X": [15, 15, 35, 35, 38, 54, 93, 100, 100, 102, 102, 104, 161, 161, 167, 170, 171, 182, 184, 184, 234, 249, 249, 253], "R": [18, 18, 18, 57, 57, 57, 76, 76, 106, 106, 106, 118, 161, 161, 161, 176, 176, 176, 185, 185, 236, 254, 254, 254]}, "dispersion_cm-1": {"(ζ, 0, 0)": {"ζ = 0": [0, 0, 0, 33, 33, 33, 99, 99, 100, 102, 102, 102, 164, 164, 164, 173, 173, 182, 182, 183, 231, 250, 250, 255], "ζ = 1/8*": [7, 7, 19, 33, 33, 33, 99, 99, 100, 102, 102, 102, 164, 164, 165, 173, 173, 182, 182, 183, 232, 250, 250, 255], "ζ = 1/4*": [12, 12, 33, 33, 35, 36, 98, 99, 99, 102, 102, 103, 163, 163, 165, 172, 172, 183, 183, 183, 232, 250, 250, 254], "ζ = 3/8*": [14, 14, 34, 34, 37, 49, 94, 99, 99, 102, 102, 104, 162, 162, 166, 171, 171, 182, 184, 184, 233, 249, 249, 253], "ζ = 1/2": [15, 15, 35, 35, 38, 54, 93, 100, 100, 102, 102, 104, 161, 161, 167, 170, 171, 182, 184, 184, 234, 249, 249, 253]}, "(ζ, ζ, 0)": {"ζ = 0": [0, 0, 0, 33, 33, 33, 99, 99, 100, 102, 102, 102, 164, 164, 164, 173, 173, 182, 182, 183, 231, 250, 250, 255], "ζ = 1/8*": [10, 17, 23, 33, 33, 34, 98, 99, 100, 101, 102, 103, 163, 164, 164, 173, 173, 182, 183, 183, 232, 250, 250, 254], "ζ = 1/4*": [18, 26, 33, 35, 37, 42, 92, 99, 102, 102, 103, 103, 161, 164, 164, 172, 173, 180, 184, 185, 233, 250, 250, 254], "ζ = 3/8*": [20, 26, 35, 37, 49, 52, 83, 100, 103, 103, 104, 104, 159, 164, 164, 172, 173, 178, 185, 186, 235, 250, 251, 253], "ζ = 1/2": [13, 29, 36, 36, 55, 55, 78, 100, 103, 104, 104, 105, 158, 164, 164, 174, 174, 175, 186, 186, 235, 251, 252, 252]}, "(ζ, ζ, ζ)": {"ζ = 0": [0, 0, 0, 33, 33, 33, 99, 99, 100, 102, 102, 102, 164, 164, 164, 173, 173, 182, 182, 183, 231, 250, 250, 255], "ζ = 1/8*": [17, 17, 26, 32, 34, 34, 98, 98, 101, 102, 102, 104, 163, 163, 164, 173, 173, 181, 183, 183, 232, 250, 250, 254], "ζ = 1/4": [27, 27, 28, 41, 41, 45, 91, 91, 103, 103, 103, 109, 162, 162, 163, 173, 173, 179, 185, 185, 234, 251, 251, 254], "ζ = 3/8*": [22, 23, 23, 51, 51, 54, 82, 82, 105, 105, 105, 115, 161, 161, 161, 175, 175, 177, 185, 185, 235, 253, 253, 254], "ζ = 1/2": [18, 18, 18, 57, 57, 57, 76, 76, 106, 106, 106, 118, 161, 161, 161, 176, 176, 176, 185, 185, 236, 254, 254, 254]}}, "density_of_states": {"bin_width_cm-1": 20, "percent_of_modes": [3, 15, 7, 1, 8, 16, 0, 1, 22, 10, 0, 4, 12]}, "mean_frequency_cm-1": 132, "mean_frequency_by_element_cm-1": {"Ag": 90, "Ta": 148, "Se": 160}, "debye_temperature_of_the_mean_frequency_K": 254, "widest_gap_cm-1": 45, "branch_groups": [{"branches": 6, "range_cm-1": [0, 57], "kinetic_energy_percent": {"Ag": 58, "Se": 32, "Ta": 10}}, {"branches": 6, "range_cm-1": [76, 118], "kinetic_energy_percent": {"Ag": 61, "Ta": 20, "Se": 19}}, {"branches": 8, "range_cm-1": [158, 186], "kinetic_energy_percent": {"Se": 78, "Ag": 21}}, {"branches": 1, "range_cm-1": [231, 236], "kinetic_energy_percent": {"Se": 96}}, {"branches": 3, "range_cm-1": [249, 255], "kinetic_energy_percent": {"Se": 58, "Ta": 39}}], "zero_point_energy_meV_per_atom": 24.6, "vibrational_free_energy_meV_per_atom": {"50 K": 23, "100 K": 15, "200 K": -12, "298 K": -51, "600 K": -213, "1000 K": -489}, "vibrational_entropy_J_per_K_mol_atoms": {"50 K": 8.9, "100 K": 18.8, "200 K": 33.2, "298 K": 42.5, "600 K": 59.5, "1000 K": 72.2}, "isochoric_heat_capacity_J_per_K_mol_atoms": {"50 K": 10.6, "100 K": 18.0, "200 K": 22.7, "298 K": 23.9, "600 K": 24.7, "1000 K": 24.8}, "isochoric_specific_heat_at_298_K_J_per_g_K": 0.233, "mean_on_site_force_constant_N_per_m": {"Ag": 71, "Ta": 315, "Se": 141}, "rms_displacement_along_one_axis_at_298_K_Å": {"Ag": 0.189, "Ta": 0.114, "Se": 0.152}, "rms_displacement_along_one_axis_at_0_K_Å": {"Ag": 0.053, "Ta": 0.034, "Se": 0.047}}, "ground_state": {"method": "r²SCAN+rVV10", "program": "dft", "energy_above_hull_meV_per_atom": 11, "magnetic_order": "none"}, "notes_on_the_results": {"notes": ["The zone's boundary is listed only where a wave doubles the cell. The softest mode there has 67% of its kinetic energy on Ag and 33% on Se. Ag moves furthest."]}, "run_times": {"this_property": ["r²SCAN+rVV10 single point (8 atoms, 128 k-points): 14 s on 4 vCPUs (AMD EPYC).", "r²SCAN+rVV10 single point, 21 runs: from 11 s (8 atoms, 128 k-points) to 84 s (32 atoms, 32 k-points) on 16 vCPUs (AMD EPYC), summing to 10 min.", "r²SCAN DFPT permittivity and Born charges with their ground state (8 atoms, 54 k-points, further k-points of its own for the field's response): 26 s on 4 vCPUs (AMD EPYC).", "phonopy, phonon spectrum and thermal properties from given force constants (8 atoms): 1 s on 4 vCPUs (AMD EPYC).", "phonopy, phonon density of states from given force constants (8 atoms): 2 s on 4 vCPUs (AMD EPYC).", "phonopy, phonon dispersion from given force constants (8 atoms): 2 s on 4 vCPUs (AMD EPYC).", "Together these used 2.7 vCPU-hours."]}}